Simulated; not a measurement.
{"formula": "Y3Rh3InSn2", "space_group": "Amm2", "property": "electric field gradients and quadrupole couplings", "method": {"name": "r²SCAN", "program": "dft", "known_error": "In our tests on 74 crystals, 83 quadrupole couplings of various elements lay typically 10% from the measured ones, and within 25% four times in five, though small ones can be far off."}, "notes": ["The gradients are for atoms at rest. Vzz is the tensor's principal value of largest size. A coupling is the size of eQVzz/h, for the isotope's tabulated quadrupole moment Q (Stone, IAEA, INDC(NDS)-0833, 2021). A site's number counts its element's sites in the structure's order.", "Spin–orbit coupling is left out, which can move the gradients at and beside In and Sn. In our tests it moved some heavy elements' by next to nothing, and Bi's in Bi₂Se₃ by over half."], "caution": "Some of these results are doubtful; see the notes after them.", "values": {"sites": {"Y1": {"Vzz_1e21_V_per_m2": -2.57, "asymmetry": 0.49}, "Y2": {"Vzz_1e21_V_per_m2": 1.98, "asymmetry": 0.6}, "Rh1": {"Vzz_1e21_V_per_m2": 6.71, "asymmetry": 0.23}, "Rh2": {"Vzz_1e21_V_per_m2": 14.7, "asymmetry": 0.33}, "In": {"Vzz_1e21_V_per_m2": -1.87, "asymmetry": 0.89, "Vzz_axis": "along c", "isotope": "115In", "quadrupole_coupling_size_MHz": 34.8, "highest_NQR_line_MHz": 5.42}, "Sn": {"Vzz_1e21_V_per_m2": -4.91, "asymmetry": 0.65}}}, "structure": {"cell": {"a": 3.834, "b": 13.045, "c": 7.565}, "sites": [["Y", "2a", 0, 0, 0], ["Y", "4d", 0, 0.204, 0.3932], ["Rh", "2a", 0, 0, 0.5988], ["Rh", "4e", 0.5, 0.1689, 0.0913], ["In", "2b", 0.5, 0, 0.333], ["Sn", "4e", 0.5, 0.1294, 0.7241]], "relaxed_in": "r²SCAN", "starting_structure": "a calculated one from the Open Quantum Materials Database"}, "ground_state": {"method": "r²SCAN", "program": "dft", "energy_above_hull_meV_per_atom": 6, "magnetic_order": "none"}, "notes_on_the_results": {"notes": ["At In, a coarser mesh of k-points changes the gradient by 6%.", "By Löwdin's projections, In's p orbital along the axis of Vzz holds 0.76 electrons, and the two across it 0.78 each on average. These counts move charge from anions to cations, so they compare only between sites with like neighbours, and to about 0.03 electron. In our tests an imbalance of under 0.2 electron followed the gradient poorly.", "At Y1, Y2, Rh1, Rh2 and Sn, a coarser mesh of k-points may change the gradient by up to a quarter, or by 0.04 × 10²¹ V/m² where it is small.", "Where the asymmetry is near 1, Vzz's sign and axis say little."]}, "run_times": {"this_property": ["r²SCAN single point with electric field gradients, 2 runs (9 atoms): 25 s (1,092 k-points) and 37 s (2,112 k-points) on 16 vCPUs (AMD EPYC).", "r²SCAN single point (9 atoms, 480 k-points): 52 s on 4 vCPUs (AMD EPYC).", "Together these used 20 vCPU-minutes."]}}